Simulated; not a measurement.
{"formula": "Ca2CoWO6", "space_group": "C2/m", "property": "electric field gradients and quadrupole couplings", "method": {"name": "r²SCAN+U (U = 2.3 eV on Co and 3 eV on W)", "program": "dft", "known_error": "In our tests on 74 crystals, none a known magnet or with a U, 83 quadrupole couplings lay typically 10% from the measured ones, but small ones can be far off, and in four salts with nearly degenerate d orbitals Fe's Mössbauer splittings were mostly 1.6 to 3 times too large."}, "notes": ["The gradients are for atoms at rest. Vzz is the tensor's principal value of largest size. A coupling is the size of eQVzz/h, for the isotope's tabulated quadrupole moment Q (Stone, IAEA, INDC(NDS)-0833, 2021). A site's number counts its element's sites in the structure's order.", "Spin–orbit coupling is left out, which can move the gradients at and beside W. In our tests it moved some heavy elements' by next to nothing, and Bi's in Bi₂Se₃ by over half.", "We haven't compared a gradient at W with measurement, so the known error doesn't cover it.", "The gradients are those of the magnetic state, whose order, uneven filling of the orbitals or slight distortion can give a site a gradient or an asymmetry that the structure's symmetry forbids. Where it makes a site's atoms differ, the largest is given. An NQR line leaves out the hyperfine field of that order, which would split it.", "The remaining notes are on the crystal's structure and ground state.", "In our tests on oxides, the gap in r²SCAN with a U missed measured ones by 0.5 eV on average, and was about as often too wide as too narrow.", "r²SCAN+U can choose the wrong magnetic order, or give one to a crystal that really has none."], "caution": "Some of these results are doubtful; see the notes after them.", "values": {"sites": {"Ca": {"Vzz_1e21_V_per_m2": -2.7, "asymmetry": 0.49, "isotope": "43Ca", "quadrupole_coupling_size_MHz": 2.66, "highest_NQR_line_MHz": 0.556}, "Co": {"Vzz_1e21_V_per_m2": 10.4, "asymmetry": 0.07, "Vzz_axis": "at 57° to its shortest bond (to O)", "isotope": "59Co", "quadrupole_coupling_size_MHz": 106, "highest_NQR_line_MHz": 22.6}, "W": {"Vzz_1e21_V_per_m2": 5.29, "asymmetry": 0.86}, "O1": {"Vzz_1e21_V_per_m2": 2.38, "asymmetry": 0.58, "isotope": "17O", "quadrupole_coupling_size_MHz": 1.48, "highest_NQR_line_MHz": 0.419}, "O2": {"Vzz_1e21_V_per_m2": 2.51, "asymmetry": 0.48, "isotope": "17O", "quadrupole_coupling_size_MHz": 1.55, "highest_NQR_line_MHz": 0.447}}}, "structure": {"cell": {"a": 9.502, "b": 5.498, "c": 5.501, "beta": 125.12}, "sites": [["Ca", "4i", 0.2505, 0, 0.7314], ["Co", "2a", 0, 0, 0], ["W", "2d", 0, 0.5, 0.5], ["O", "4i", 0.2641, 0, 0.1639], ["O", "8j", 0.0551, 0.2572, 0.3169]], "relaxed_in": "r²SCAN+U (U = 2.3 eV on Co and 3 eV on W)", "starting_structure": "a calculated one from the Alexandria database"}, "ground_state": {"method": "r²SCAN+U", "program": "dft", "energy_above_hull_meV_per_atom": 26, "magnetic_order": "antiferromagnetic"}, "notes_on_the_results": {"notes": ["By Löwdin's projections, Co's d orbitals hold 7.21 electrons, and dxy + dx²−y² − (dxz + dyz)/2 − dz² is +0.40, with z along the axis of Vzz. These counts move charge from anions to cations, so they compare only between sites with like neighbours, and to about 0.03 electron. A positive imbalance makes Vzz more positive, but uneven p orbitals, which aren't counted, often outweigh it.", "Where the asymmetry is near 1, Vzz's sign and axis say little.", "The remaining notes are on the crystal's structure and ground state.", "The crystal lies 26 meV per atom above another structure of this formula, a measured one (COD 7222332) in space group P2_1/c.", "The electrons with a U may settle in several states, and this is the lowest that a search found in this cell."]}, "run_times": {"this_property": ["r²SCAN+U single point with electric field gradients (20 atoms, 192 k-points, spin-polarised): 23 s on 16 vCPUs (AMD EPYC).", "r²SCAN+U single point (20 atoms, 192 k-points, spin-polarised): 44 s on 16 vCPUs (AMD EPYC).", "Together these used 18 vCPU-minutes."]}}